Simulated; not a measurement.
{"formula": "MoSbOF9", "space_group": "P2_1/c", "property": "relaxed structure and formation energy", "method": {"name": "r²SCAN+rVV10", "program": "dft", "known_error": "On crystals of molecules or chains in our tests, it missed measured formation enthalpies by 0.07 eV per atom and volumes by 3% on average; but in 131 F-rich crystals, r²SCAN+rVV10, mostly without a U, made every volume smaller than the measured one, by 6% on average. Its competing phases and elements may have used any of our builds. Put on one zero, their energies agreed within 0.13 meV per atom in nine of ten, but about one magnetic run in fifty ended in another state."}, "notes": ["The values with spin–orbit coupling rest on a further run, with no atom moved. All the others leave it out.", "The hull is built from a list of measured and predicted phases of these elements, in the same method. Most of those were relaxed by a learned potential and then loosely by DFT, which in a few left the potential's cell as it was.", "In our tests the cohesive energies of 22 transition metals missed by 0.4 eV per atom on average, and a compound carries its elements' errors in proportion.", "A label such as F1 counts that element's sites, in the structure's order.", "The formation energy is relative to bcc Mo, rhombohedral Sb, O₂ molecules and F₂ molecules.", "Our list of phases has no other structure of this formula, so none was compared.", "In a wide-gap oxide of Ti, V, Nb, Ta, Mo or W, the gap in r²SCAN+rVV10 is typically 0 to 15% below the measured edge of absorption, by our tests."], "values": {"formation_energy_eV_per_atom": -2.544, "energy_above_hull_meV_per_atom": 0, "cohesive_energy_eV_per_atom": 4.18, "band_gap_eV": 4.15, "gap_is_direct": true, "least_direct_gap_eV": 4.15, "density_g_per_cm3": 3.96, "volume_Å3_per_atom": 14.13, "magnetic_order": "none", "formation_energy_with_spin_orbit_eV_per_atom": -2.54, "band_gap_with_spin_orbit_eV": 4.14, "least_direct_gap_with_spin_orbit_eV": 4.14, "dimensions_of_bonding": 1, "is_polar": false, "nearest_neighbours_Å": {"Mo–O": 1.64, "Mo–F": 1.8, "Sb–F": 1.86}, "neighbours": {"Mo": "1 O at 1.64 Å and 5 F (3 at 1.80 to 1.82 and 2 at 2.11 to 2.28 Å) [MoOF₅ octahedron, uneven bonds, angles 77 to 102°]", "Sb": "6 F at 1.86 to 2.00 Å [SbF₆ octahedron]", "O": "1 Mo at 1.64 Å", "F1, F2 and F3": "1 Mo at 1.80 to 1.82 Å", "F4 and F7": "1 Sb at 1.94 to 2.00 Å and 1 Mo at 2.11 to 2.28 Å (Sb–F–Mo 149 to 164°)", "F5, F6, F8 and F9": "1 Sb at 1.86 to 1.87 Å"}, "lowest_mixture_of_other_formulas": [{"formula": "SbF5", "space_group": "I4/m", "share_of_atoms": 0.5, "formation_energy_eV_per_atom": -2.438, "structure_is_by_analogy": true}, {"formula": "MoOF4", "space_group": "P2_1/c", "share_of_atoms": 0.5, "formation_energy_eV_per_atom": -2.635, "structure_is_from": "the Materials Project"}], "energy_above_that_mixture_meV_per_atom": -8}, "measured": ["Measured at an unlisted temperature: a = 7.470 Å, b = 10.400 Å, c = 11.842 Å and β = 125.91° (Journal of the Chemical Society. Dalton Transactions, Inorganic Chemistry, page 1212, 1981; COD 4031445). The relaxed volume is 9.0% smaller. In the measured cell, the relaxed fractional coordinates put the farthest atom 0.32 Å from its measured place. One Mo atom's 3 nearest F in the measured crystal lie at a mean of 1.77 Å, and in the relaxed one the same atoms lie at a mean of 1.81 Å. One Sb atom's 6 nearest F in the measured crystal lie at a mean of 1.86 Å, and in the relaxed one the same atoms lie at a mean of 1.90 Å. Either the calculation or the measurement may be at fault, since published coordinates are often much less sure than the cell.", "Measured: volume 15.52 Å³/atom (diffraction)."], "structure": {"cell": {"a": 7.143, "b": 10.259, "c": 11.451, "beta": 126.07}, "sites": [["Mo", "4e", 0.0021, 0.1828, 0.1536], ["Sb", "4e", 0.4014, 0.0181, 0.6844], ["O", "4e", 0.2589, 0.7467, 0.4417], ["F", "4e", 0.0498, 0.5199, 0.3125], ["F", "4e", 0.0346, 0.1377, 0.0123], ["F", "4e", 0.1308, 0.2531, 0.3311], ["F", "4e", 0.1662, 0.1502, 0.6461], ["F", "4e", 0.1869, 0.6109, 0.145], ["F", "4e", 0.2806, 0.0227, 0.489], ["F", "4e", 0.3763, 0.1128, 0.2815], ["F", "4e", 0.3963, 0.6541, 0.7766], ["F", "4e", 0.4835, 0.5154, 0.6207]], "relaxed_in": "r²SCAN+rVV10", "before_relaxation": {"source": "a measured one from the Crystallography Open Database", "space_group": "P2_1/c", "cell": {"a": 7.47, "b": 10.4, "c": 11.842, "beta": 125.91}, "sites": [["Mo", "4e", 0.0431, 0.1791, 0.1693], ["Sb", "4e", 0.4027, 0.0186, 0.6918], ["O", "4e", 0.2074, 0.7486, 0.4172], ["F", "4e", 0.016, 0.5248, 0.3075], ["F", "4e", 0.0528, 0.1456, 0.0241], ["F", "4e", 0.169, 0.2426, 0.3393], ["F", "4e", 0.1901, 0.1481, 0.6594], ["F", "4e", 0.2042, 0.605, 0.1597], ["F", "4e", 0.2819, 0.016, 0.506], ["F", "4e", 0.3868, 0.1105, 0.2769], ["F", "4e", 0.404, 0.6442, 0.7803], ["F", "4e", 0.4785, 0.5199, 0.6256]]}}, "notes_on_the_results": {"notes": ["DFT reaches this structure both by itself and after a learned potential has taken the relaxation's first steps. No distortion of lower symmetry was looked for, except any that an order of spins or orbitals brings, so the crystal may be unstable against one.", "Its volume ends 9% smaller than in the measured structure from which it began. The calculation leaves out thermal and zero-point expansion.", "Through its 1 O and 5 F, Mo shares corners with 2 Sb. Through its 6 F, Sb shares corners with 2 Mo.", "The strongest bonds, judged by their lengths, form chains, and the shortest contact between those is F–F at 2.78 Å.", "The relaxed crystal is itself among the listed phases, one from the Materials Project, and the Materials Project or the COD lists a sample in its space group.", "No moments survive from a start with parallel spins.", "The band gap is direct, at the zone-boundary point k = (0.5, 0, 0). Here k is in the reciprocal axes of the conventional cell."]}, "run_times": {"relaxation_and_ground_state": ["The learned potential PET-MAD, first guess at the structure, which DFT may not use (48 atoms): 19 s on 4 vCPUs (AMD EPYC).", "r²SCAN+rVV10 single point, 3 runs (48 atoms): from 9 s (12 k-points) to 23 s (16 k-points, spin-polarised) on 16 vCPUs (AMD EPYC), summing to 54 s.", "r²SCAN+rVV10 relaxation, 4 runs (48 atoms): from 15 s (12 k-points, 6 steps) to 39 s (16 k-points, 9 steps) on 16 vCPUs (AMD EPYC), summing to 1.9 min.", "r²SCAN+rVV10 single point with band energies, 2 runs (48 atoms, 16 k-points): 14 s (bands at 10 k-points) and 35 s (bands at 51 k-points) on 16 vCPUs (AMD EPYC).", "r²SCAN+rVV10+SOC single point with band energies (48 atoms, 12 k-points, bands at 12 k-points): 46 s on 16 vCPUs (AMD EPYC).", "Together these used 71 vCPU-minutes."]}}